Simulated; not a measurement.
{"material": "amorphous SiO₂/largely crystalline HfO₂ with an oxide layer of 50% Ga and 50% Sc, at 3.6×10¹⁴ cations/cm²", "family": "thinner and thicker dipole layers between amorphous silica and largely crystalline hafnia", "design": {"dopant": "Sc", "codopant": "Ga", "share": 50, "cations": 4}, "added_cations_1e14_per_cm2": {"Ga": 1.81, "Sc": 1.81}, "method": "Learned potentials made this structure. NEP89 quenched the two films, and PET-MAD relaxed them, and then, with every mass set to 25 u, melted the middle of the stack at 5000 K, held it at 3200 K for 4.5 ps, cooled it to 1400 K in 9 ps and then to 100 K, and relaxed it. r²SCAN at 500 eV (PAW, Γ point, dipole correction) then relaxed it for up to 12 steps, towards 0.12 eV/Å. Atoms tagged 0 stayed where the potentials put them, and those tagged 2 moved as one body. The undoped stacks' and crystalline oxides' values were calculated beforehand in the DFT code, with the same PAW files. A threshold shift is the vacuum step of a blank, which is the same stack with a layer of HfO₂, less this stack's. The blank's layer has as many cations as this one. What HSE06 adds to the blank is taken from a blank with eight. No cell was tested for whether bonds still join the silica to the hafnia.", "check_against_measurements": "At this dose the method failed its check. With La, Al and Y, mean shifts from the blank were 0.165 V off, where predicting no shift gives 0.166, though the three came out in the measured order. From the stack with no layer, which wasn't the check's zero, they were 0.05 V off. The measured values were interpolated or scaled from other doses, and the other elements and quantities are unchecked at this one. No measured shift was compared for Ga. Measured with Sc alone, in other stacks: −0.05 V for a whole film of its oxide, with fixed charge taken out (Adachi et al., ECS Transactions 11(4), 157, 2007).", "limits": "There is no silicon channel, gate metal or fixed charge, and the layer was put at the interface by hand. The potentials have no explicit long-range electrostatics. PET-MAD's energies favour large dipoles more than r²SCAN's do, so it probably exaggerates differences between layers. The slab's free faces can set its gap. The melt's height is fixed by an assumed volume for each oxide, which the added thickness mostly repeats.", "note": "This is one small glass. Its step scatters from glass to glass by 0.6 to 1.2 V, depending on the layer, so only the mean of many is a prediction. A state's shares are as the DFT code divides it among the atoms, and another division would give other shares.", "zero_of_the_shifts": "The blank only adds HfO₂ to HfO₂, which should shift nothing, yet its vacuum step lies 0.21 ± 0.05 V from that of the stack with no layer, for an unknown cause. So the zero of these shifts is unsure by about that much, and those from the blank were mostly more negative than the measured ones. This layer's mean shift is negative from the blank and positive from the stack with no layer, so the calculation doesn't show which way it moves a threshold.", "threshold_shift_of_all_cells_V": {"mean": -0.055, "standard_error": 0.077, "cells": 127, "mean_from_the_stack_with_no_layer": 0.153}, "r2SCAN": {"vacuum_step_hafnia_less_silica_eV": -1.237, "slab_gap_eV": 4.407, "highest_filled_state_shares": {"O": 0.95, "Si": 0.0, "Hf": 0.05, "Sc": 0.0, "Ga": 0.0}, "lowest_empty_state_shares": {"O": 0.31, "Si": 0.01, "Hf": 0.28, "Sc": 0.38, "Ga": 0.02}, "threshold_shift_V": -0.555, "largest_force_left_eV_per_angstrom": 0.093, "dopants": {"Ga": {"effective_coordination_number": 3.88, "oxygen_bond_angstrom": 1.855, "share_of_its_oxygens_on_Si": 0.5, "share_of_its_oxygens_on_Hf": 0.62}, "Sc": {"effective_coordination_number": 4.58, "oxygen_bond_angstrom": 2.078, "share_of_its_oxygens_on_Si": 0.5, "share_of_its_oxygens_on_Hf": 0.5}}, "Si_O_Si_bridges": 43, "oxygens_on_one_Si": 10, "O_O_bonds": 0}, "structure_from_the_learned_potentials": {"cell_angstrom": [10.5, 10.5, 28.0], "elements": "O Si O O O O O O O O O O O Si Si Si O O Si Si O O O O Si Si O Si Si O Si O Si O O O O Si O Si Si O O O Si O O O O O Si O O O O O O O Si O Si O Si O O Si Si Si Si O O O O Hf O O O Hf O O O Hf O O Hf O O Hf Hf O O Hf O O O O Hf O O O O Hf Hf O Hf O Hf Hf O Hf O O O Hf O O Hf O O Hf O O O Hf Hf O Hf O O O O Hf Hf O O Hf O O O O O Hf O O Sc O O Sc O O O Ga O Ga", "tags": "1001100011101111001100100000111001101100011111010110100111100001110011001211212221112211222111111221212222212112122211212211211122122112211122211111111111", "positions_angstrom": [[8.791, 8.43, 13.001], [8.002, 7.991, 6.353], [7.133, 3.147, 7.724], [7.864, 6.549, 9.801], [10.028, 10.022, 15.119], [8.863, 3.274, 5.816], [6.727, 7.056, 5.966], [1.797, 2.548, 8.803], [0.3, 6.947, 11.847], [2.608, 7.906, 12.847], [2.615, 5.724, 11.297], [3.029, 1.208, 6.889], [0.506, 9.485, 12.198], [5.51, 0.428, 12.004], [10.01, 2.917, 12.436], [5.403, 7.174, 14.521], [7.755, 9.486, 5.691], [6.931, 1.698, 5.467], [5.402, 3.087, 10.99], [4.054, 8.443, 12.406], [6.109, 5.636, 8.099], [7.339, 0.576, 7.827], [0.082, 3.161, 10.891], [2.779, 5.827, 8.704], [5.842, 5.8, 6.512], [6.678, 1.872, 8.594], [9.803, 2.257, 8.272], [6.895, 0.259, 6.268], [4.943, 9.168, 9.727], [5.228, 7.429, 12.912], [1.792, 6.56, 12.424], [10.271, 7.116, 8.484], [10.006, 3.238, 6.953], [1.887, 1.192, 12.85], [6.042, 4.037, 12.152], [5.298, 10.439, 6.271], [5.079, 6.093, 10.372], [7.3, 4.224, 13.165], [10.113, 4.796, 7.399], [2.876, 5.554, 7.105], [8.895, 7.682, 9.142], [6.681, 2.467, 10.12], [8.531, 3.474, 12.456], [5.862, 10.224, 10.575], [9.955, 8.319, 11.838], [9.814, 1.241, 12.562], [8.03, 8.326, 7.937], [4.177, 3.822, 10.189], [1.516, 6.285, 6.52], [5.03, 9.988, 17.309], [0.734, 0.54, 11.956], [4.183, 9.732, 8.436], [4.715, 1.805, 11.706], [0.881, 2.665, 6.304], [4.234, 6.1, 6.381], [9.306, 8.628, 10.383], [3.908, 8.535, 10.782], [4.492, 9.962, 12.849], [3.632, 5.374, 10.091], [3.01, 3.944, 6.911], [10.464, 6.344, 7.06], [6.355, 4.455, 5.696], [4.367, 0.51, 7.474], [0.396, 3.347, 13.73], [0.654, 0.784, 10.332], [6.28, 6.556, 9.403], [2.219, 2.569, 7.223], [7.271, 3.165, 6.111], [0.402, 2.211, 9.568], [5.909, 8.081, 9.102], [9.401, 7.14, 6.054], [5.075, 1.674, 8.377], [7.434, 10.411, 18.164], [9.061, 10.102, 22.105], [1.982, 6.984, 16.601], [5.642, 7.539, 17.215], [5.56, 8.638, 20.712], [9.229, 6.391, 18.172], [2.061, 0.861, 20.525], [2.061, 3.386, 20.714], [7.311, 0.895, 22.481], [6.984, 9.051, 16.792], [4.137, 2.559, 14.546], [0.474, 5.069, 17.671], [7.31, 7.52, 21.002], [3.809, 6.146, 22.473], [4.308, 8.224, 15.133], [4.467, 4.077, 16.029], [2.061, 10.103, 22.107], [3.812, 8.954, 22.533], [9.059, 0.855, 20.522], [1.796, 0.996, 18.14], [8.931, 5.414, 16.26], [6.965, 3.43, 14.605], [1.799, 1.581, 16.252], [5.514, 2.273, 16.65], [5.62, 1.166, 18.334], [3.811, 0.896, 22.477], [2.061, 8.636, 20.714], [1.584, 5.726, 13.753], [5.561, 6.112, 20.52], [2.062, 5.966, 18.424], [3.81, 2.271, 21.006], [9.06, 3.381, 20.717], [5.561, 4.855, 22.102], [7.308, 3.705, 22.532], [3.809, 7.522, 21.004], [2.111, 2.397, 14.527], [7.31, 8.954, 22.528], [3.741, 8.436, 16.998], [3.789, 4.924, 17.856], [0.312, 3.702, 22.532], [6.924, 7.702, 15.006], [5.562, 10.104, 22.105], [9.062, 8.633, 20.714], [0.308, 6.144, 22.482], [8.985, 1.34, 18.304], [3.691, 1.737, 18.786], [9.064, 6.105, 20.521], [0.21, 8.931, 16.541], [2.055, 6.11, 20.523], [3.811, 3.705, 22.531], [2.414, 4.17, 15.652], [0.808, 5.532, 15.553], [0.31, 7.516, 21.007], [10.261, 7.257, 15.119], [5.556, 6.016, 18.423], [2.143, 9.599, 17.279], [0.311, 8.952, 22.533], [7.31, 6.146, 22.473], [0.331, 2.178, 18.898], [2.06, 4.854, 22.105], [7.31, 2.268, 21.007], [0.384, 7.355, 18.841], [8.726, 2.436, 16.706], [0.311, 2.268, 21.006], [5.56, 3.388, 20.711], [3.704, 7.342, 18.83], [10.376, 10.403, 17.877], [8.859, 8.142, 17.157], [5.563, 0.862, 20.525], [9.061, 4.853, 22.105], [0.308, 0.893, 22.477], [7.161, 10.454, 15.347], [8.583, 10.354, 13.861], [7.768, 5.708, 13.456], [6.326, 4.662, 17.184], [5.954, 1.574, 14.803], [7.394, 6.807, 18.917], [5.017, 5.66, 14.962], [7.227, 2.286, 18.968], [8.562, 7.028, 14.388], [6.776, 0.774, 12.955], [7.814, 3.928, 16.31]]}, "structure_after_r2SCAN": {"cell_angstrom": [10.5, 10.5, 28.0], "elements": "O Si O O O O O O O O O O O Si Si Si O O Si Si O O O O Si Si O Si Si O Si O Si O O O O Si O Si Si O O O Si O O O O O Si O O O O O O O Si O Si O Si O O Si Si Si Si O O O O Hf O O O Hf O O O Hf O O Hf O O Hf Hf O O Hf O O O O Hf O O O O Hf Hf O Hf O Hf Hf O Hf O O O Hf O O Hf O O Hf O O O Hf Hf O Hf O O O O Hf Hf O O Hf O O O O O Hf O O Sc O O Sc O O O Ga O Ga", "tags": "1001100011101111001100100000111001101100011111010110100111100001110011001211212221112211222111111221212222212112122211212211211122122112211122211111111111", "positions_angstrom": [[8.634, 8.327, 12.915], [8.002, 7.991, 6.353], [7.133, 3.147, 7.724], [7.87, 6.543, 9.803], [9.841, 9.864, 15.012], [8.863, 3.274, 5.816], [6.727, 7.056, 5.966], [1.797, 2.548, 8.803], [0.204, 6.912, 11.729], [2.458, 7.913, 12.712], [2.583, 5.694, 11.242], [3.029, 1.208, 6.889], [0.354, 9.457, 12.205], [5.419, 0.371, 11.899], [9.848, 2.876, 12.373], [5.19, 7.031, 14.357], [7.755, 9.486, 5.691], [6.931, 1.698, 5.467], [5.287, 3.007, 10.885], [3.934, 8.409, 12.322], [6.109, 5.636, 8.099], [7.339, 0.576, 7.827], [0.017, 3.124, 10.873], [2.779, 5.827, 8.704], [5.842, 5.8, 6.512], [6.678, 1.872, 8.594], [9.803, 2.257, 8.272], [6.895, 0.259, 6.268], [4.925, 9.104, 9.688], [5.081, 7.338, 12.756], [1.699, 6.534, 12.308], [10.271, 7.116, 8.484], [10.006, 3.238, 6.953], [1.746, 1.162, 12.724], [5.835, 3.945, 12.083], [5.298, 10.439, 6.271], [5.08, 6.042, 10.366], [7.107, 4.105, 13.06], [10.113, 4.796, 7.399], [2.876, 5.554, 7.105], [8.895, 7.682, 9.142], [6.654, 2.438, 10.116], [8.351, 3.378, 12.345], [5.87, 10.123, 10.537], [9.844, 8.272, 11.807], [9.68, 1.205, 12.489], [8.03, 8.326, 7.937], [4.114, 3.79, 10.069], [1.516, 6.285, 6.52], [4.755, 9.813, 17.096], [0.58, 0.493, 11.875], [4.183, 9.732, 8.436], [4.578, 1.694, 11.513], [0.881, 2.665, 6.304], [4.234, 6.1, 6.381], [9.246, 8.667, 10.354], [3.836, 8.5, 10.697], [4.409, 9.918, 12.774], [3.625, 5.354, 10.062], [3.01, 3.944, 6.911], [10.464, 6.344, 7.06], [6.355, 4.455, 5.696], [4.367, 0.51, 7.474], [0.168, 3.353, 13.709], [0.551, 0.735, 10.257], [6.284, 6.523, 9.412], [2.219, 2.569, 7.223], [7.271, 3.165, 6.111], [0.387, 2.196, 9.546], [5.875, 8.021, 9.047], [9.401, 7.14, 6.054], [5.075, 1.674, 8.377], [7.141, 10.221, 18.006], [8.747, 9.962, 21.852], [1.758, 6.837, 16.381], [5.318, 7.338, 16.951], [5.247, 8.499, 20.458], [8.917, 6.243, 17.934], [1.747, 0.722, 20.272], [1.748, 3.247, 20.46], [6.998, 0.756, 22.227], [6.693, 8.858, 16.638], [3.931, 2.416, 14.384], [0.226, 4.905, 17.407], [6.996, 7.38, 20.748], [3.495, 6.007, 22.219], [4.074, 8.094, 14.907], [4.272, 3.931, 15.84], [1.747, 9.964, 21.853], [3.498, 8.815, 22.279], [8.745, 0.716, 20.268], [1.508, 0.829, 17.964], [8.606, 5.244, 16.107], [6.727, 3.297, 14.468], [1.579, 1.43, 16.087], [5.28, 2.116, 16.472], [5.327, 0.984, 18.124], [3.497, 0.756, 22.223], [1.747, 8.497, 20.461], [1.485, 5.673, 13.611], [5.248, 5.973, 20.266], [1.792, 5.799, 18.171], [3.497, 2.132, 20.752], [8.747, 3.242, 20.463], [5.247, 4.716, 21.848], [6.994, 3.566, 22.278], [3.496, 7.383, 20.75], [1.926, 2.294, 14.411], [6.996, 8.814, 22.275], [3.443, 8.262, 16.763], [3.536, 4.767, 17.651], [-0.002, 3.563, 22.278], [6.697, 7.559, 14.855], [5.248, 9.965, 21.852], [8.749, 8.494, 20.46], [-0.006, 6.004, 22.228], [8.698, 1.136, 18.079], [3.405, 1.596, 18.568], [8.75, 5.966, 20.267], [-0.008, 8.721, 16.421], [1.741, 5.971, 20.269], [3.498, 3.566, 22.278], [2.217, 4.045, 15.489], [0.558, 5.306, 15.301], [-0.004, 7.377, 20.753], [10.03, 7.057, 14.984], [5.264, 5.866, 18.205], [1.884, 9.454, 17.098], [-0.002, 8.813, 22.279], [6.996, 6.007, 22.219], [0.019, 2.032, 18.65], [1.747, 4.715, 21.851], [6.996, 2.129, 20.753], [0.09, 7.205, 18.565], [8.454, 2.209, 16.451], [-0.003, 2.128, 20.752], [5.247, 3.249, 20.457], [3.416, 7.194, 18.602], [10.116, 10.204, 17.739], [8.584, 7.991, 16.941], [5.25, 0.723, 20.271], [8.747, 4.714, 21.852], [-0.005, 0.754, 22.223], [6.936, 10.272, 15.206], [8.42, 10.266, 13.787], [7.575, 5.593, 13.31], [6.068, 4.493, 17.018], [5.735, 1.394, 14.665], [7.081, 6.743, 18.663], [4.8, 5.512, 14.755], [6.947, 2.128, 18.719], [8.335, 6.906, 14.259], [6.66, 0.768, 12.85], [7.55, 3.731, 16.162]]}, "run_times": ["melt and quench of 2 cells with the learned potential PET-MAD, 64 runs (154 atoms): 1,962 to 5,348 s each on 4 vCPUs (AMD EPYC, Intel Xeon).", "r²SCAN relaxation, 128 runs (154 atoms): 89 to 797 s each on 16 vCPUs (AMD EPYC, Intel Xeon).", "HSE06 single point, 4 runs (154 atoms): 390 to 873 s each on 16 vCPUs (AMD EPYC, Intel Xeon)."]}